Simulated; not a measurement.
{"molecule": "Ga(OH2)", "what": "The cross section and rate for the ionisation of aquagallium by electrons, with its polarisability, in the gas", "formula": "H2GaO", "ligands": {"OH2": "aqua"}, "about": "Each species is calculated as one molecule in vacuum, in its lowest form found. Molecules are chosen to fill series, and some have never been made.", "series": ["The ions of M(OH2), in the gas", "The ions of GaL (L neutral), in the gas", "The ions of GaHₙ(OH2), in the gas", "The ions of GaMeₙ(OH2), in the gas", "The ions of GaClₙ(OH2), in the gas"], "method": {"structure": "The lowest form found of the neutral, a doublet, from starts that the learned potential OrbMol-v2 proposed. It was relaxed in ωB97X-D3(BJ), in PySCF.", "cross_section": "The binary-encounter-Bethe (BEB) model of Kim and Rudd (Phys. Rev. A 50, 3954), a formula with no fitted constant, on the binding and kinetic energies of Hartree–Fock orbitals from PySCF 2.15.1. Those are in def2-TZVP. The level with the largest share (100%) of the orbital that ωB97X-D3(BJ)'s ion lacks is moved to ωB97M-V's vertical ionisation energy, as is any that lies above that, and the others keep Hartree–Fock's energies, which are often too deep. The rates depend strongly on those levels, so they're rougher than the peak. It's the total over all the ions that a collision gives, but leaves out excitation followed by autoionisation. Orbitals of like energies are listed together. Atoms beyond Ne have that basis uncontracted, and SBKJC core potentials, after Huo and Kim (Chem. Phys. Lett. 319, 576). Ionisation from those cores is left out.", "on_G₀W₀'s_levels": "The same sum, on ωB97X-D3(BJ)'s orbitals in that basis, with their binding energies from PySCF's G₀W₀ (density-fitted, by analytic continuation), and with no level moved. Each estimates a band of the photoelectron spectrum, without spin–orbit coupling, though beyond about 20 eV a real band often breaks up into satellites. Levels that DFT puts deeper than 40 eV only keep DFT's energies, and are marked so. A level's make-up is Löwdin's, in the free atoms' orbitals. Each spin has levels of its own, which only roughly stand for the ion's multiplets.", "dipole_and_polarisability": "ωB97M-V without its VV10 term, in PySCF, with all electrons in x2c-TZVPPall and diffuse functions. The polarisability is the electronic part alone, from the dipole in small static fields."}, "checks_against_measurements": ["On 13 measured peak cross sections of main-group molecules (etchants, CO2 and halides of Si, Ga, Ge and Sn), BEB on Hartree–Fock's levels is off by a mean of 1.54 Å² (20.6%), and it misses the limits that were set beforehand (20% in values, 50% in their differences, and 85% of those with the right sign). Its mean signed error is -9.8%, and its largest is 3.71 Å². Its differences between related molecules are 38% off, and 10 of the 11 that are clearly not zero have the right sign. On those 13, BEB on G₀W₀'s levels is off by 22.7%, and misses the limits too. On 7 more (alcohols, oxides of nitrogen and C2H2), which are too few to judge, the two are off by 12.5% and 20.6%, or 16.1% and 19.5% with a rough value for SiMe4.", "The rates, and the cross sections away from the peak, aren't checked.", "On 240 measured photoelectron bands up to 20 eV, of 50 small closed-shell molecules with no metal (matched in order), G₀W₀ is off by a mean of 0.24 eV (1.6%) and at most 1.0 eV, which passes the limit of 3% that was set beforehand. On 58 measured first bands of closed shells, many with heavy atoms, G₀W₀ is off by a mean of 0.15 eV (1.3%) and at most 0.5 eV, which passes the limit of 3% that was set beforehand. Radicals' aren't checked.", "On 16 measured polarisabilities (of hydrides, halides, three metallocenes and OsO4), ωB97M-V is off by a mean of 0.31 Å³ (3.6%), which passes the limit of 6% that was set beforehand, as do its trends. It had no case like this one, so this counts as unchecked."], "vertical_ionisation_energy_eV": {"ωB97M-V": 5.14, "PBE0-D3(BJ)": 5.26, "r²SCAN-D4": 5.37, "B2GP-PLYP-D3(BJ)": 5.17, "CCSD(T)": 5.21}, "Hartree–Fock_orbitals_[binding_eV,kinetic_eV,electrons]": [[5.1, 12.8, 1, "moved to the ionisation energy"], [9.6, 20.9, 1], [11.2, 22.4, 1], [15.4, 59.9, 2], [17.5, 55.6, 2], [20.9, 49.0, 2], [30.8, 353.2, 10], [38.0, 71.6, 2], [122.0, 166.7, 6], [178.1, 88.7, 2], [560.8, 794.4, 2]], "BEB_cross_section_Å²": {"8 eV": 1.53, "10 eV": 2.32, "12 eV": 3.07, "15 eV": 3.99, "20 eV": 5.1, "30 eV": 6.35, "50 eV": 7.05, "70 eV": 6.97, "100 eV": 6.52, "200 eV": 5.09, "500 eV": 3.12, "1000 eV": 1.97}, "its_peak": {"eV": 55, "Å²": 7.07}, "BEB_rate_coefficient_for_Maxwellian_electrons_m³_per_s": {"kT = 2 eV": {"value": 3.3e-15, "with_the_methods'_highest_and_lowest_ionisation_energies": [2.7e-15, 3.3e-15]}, "kT = 3 eV": {"value": 1e-14, "with_the_methods'_highest_and_lowest_ionisation_energies": [9.1e-15, 1e-14]}, "kT = 5 eV": {"value": 3.1e-14, "with_the_methods'_highest_and_lowest_ionisation_energies": [2.8e-14, 3.1e-14]}, "kT = 10 eV": {"value": 8.5e-14, "with_the_methods'_highest_and_lowest_ionisation_energies": [8e-14, 8.5e-14]}}, "on_G₀W₀'s_levels": {"G₀W₀_levels_[binding_eV,kinetic_eV,electrons,make-up]": [[5.1, 14.1, 1, "98% Ga 4p"], [10.1, 26.4, 1, "87% Ga 4s"], [11.0, 29.0, 1, "81% Ga 4s"], [13.8, 58.5, 2, "92% O 2p"], [16.0, 55.4, 2, "76% O 2p"], [19.9, 50.2, 2, "69% O 2p, 28% H 1s"], [25.4, 355.3, 10, "100% Ga 3d"], [32.8, 72.0, 1, "70% O 2s, 25% H 1s"], [33.5, 72.0, 1, "70% O 2s, 25% H 1s"], [104.1, 165.7, 6, "100% Ga 3p", "DFT's"], [155.0, 88.0, 2, "100% Ga 3s", "DFT's"], [524.2, 793.8, 2, "100% O 1s", "DFT's"]], "BEB_cross_section_Å²": {"8 eV": 1.45, "10 eV": 2.18, "12 eV": 2.87, "15 eV": 3.78, "20 eV": 4.96, "30 eV": 6.37, "50 eV": 7.27, "70 eV": 7.27, "100 eV": 6.87, "200 eV": 5.47, "500 eV": 3.4, "1000 eV": 2.16}, "its_peak": {"eV": 59, "Å²": 7.32}, "BEB_rate_coefficient_for_Maxwellian_electrons_m³_per_s": {"kT = 2 eV": 3.1e-15, "kT = 3 eV": 9.9e-15, "kT = 5 eV": 2.9e-14, "kT = 10 eV": 8.4e-14}, "agreement": "Its first level, at 5.15 eV, is within 1% of ωB97M-V's vertical ionisation energy without its spin–orbit shift. Its peak is 4% above that on Hartree–Fock's levels, and its rate at kT = 3 eV is 5% below theirs."}, "in_ωB97M-V": {"dipole_moment_D": 3.32, "mean_polarisability_Å³": 11.5}, "atoms_in_ωB97X-D3(BJ)_Å": "Ga 0.000 0.000 0.000; O 0.131 1.574 1.883; H -0.671 2.008 2.189; H 0.812 2.250 1.803", "run_times": ["ωB97X-D3(BJ) relaxations of a neutral species, with its vibrations, and its single points in four functionals and with spin–orbit coupling, and its ions at that structure, its Hartree–Fock orbitals and its dipole in small fields, in PySCF (4 atoms): 128 s on 4 vCPUs (AMD EPYC).", "ωB97X-D3(BJ) single points of a neutral and its cation, with the neutral's Hartree–Fock orbitals and G0W0 levels, in PySCF (4 atoms): 26 s on 4 vCPUs (AMD EPYC)."]}